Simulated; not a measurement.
{"formula": "BaAu2Sn2", "space_group": "I4/mmm", "property": "orbital make-up of the electronic states", "method": {"name": "r²SCAN, with Löwdin's projections of the states", "program": "our DFT code", "known_error": "In our tests on 61 crystals, our DFT code and VASP agreed within 0.05 eV on a centre and 1 point on a share nine times in ten, but another choice of orbitals often changes a share by 10 to 60% of itself, and typically moves a centre by 0.1 eV, or by 0.3 for an early metal's d and 0.7 for a metal's p."}, "notes": ["Our DFT code projects the states on free atoms' orbitals, made orthogonal by Löwdin's method, and our own script averages over energy, so counts and shares are approximate.", "A shell's centre is the mean energy of the middle 80% of its filled states, over all its element's atoms, and its marks are the means around their 10% and 90% points. Its count includes its share of the bonds, so a formally empty shell has one too.", "Energies are from the Fermi level, and states are counted down to −12 eV, or −17 for Ba 5p, Sn 5s and Sn 5p. A shell may have gaps between its marks, so its centre is a mean and needn't be a level. Weight in a distant band can pull a mark far out, and the centre too.", "Densities of states are of both spins, and are converged to about 5%, except beside narrow peaks and in dips. Those at the Fermi level are averaged over about 0.1 eV, so beside a steep edge they take in its tail.", "The rest of the states lies in shells that aren't named, such as most elements' outer s, or in no orbital, as between the atoms. Most metals' empty p shells aren't projected on, so their neighbours' counts and shares take in part of that weight.", "The empty d shell of Ba is projected on for the shares, and not for the counts.", "The d shell of Ba is wide enough to take in part of the neighbours' states, so its weight at the Fermi level can be too high.", "These states are calculated without spin–orbit coupling, which would split Au 5d, Ba 5p and Sn 5p."], "caution": "The crystal's structure or ground state is in some doubt; see the notes after the results.", "values": {"filled_shells": {"Ba 5p": {"electrons_per_atom": 6.0, "centre_eV": -13.69, "lower_mark_eV": -13.8, "upper_mark_eV": -13.3}, "Au 5d": {"electrons_per_atom": 9.7, "centre_eV": -4.73, "lower_mark_eV": -5.7, "upper_mark_eV": -3.3}, "Sn 5s": {"electrons_per_atom": 1.7, "centre_eV": -7.1, "lower_mark_eV": -9.8, "upper_mark_eV": -2.0}, "Sn 5p": {"electrons_per_atom": 2.9, "centre_eV": -3.02, "lower_mark_eV": -7.2, "upper_mark_eV": -0.5}}, "states_at_the_fermi_level_per_eV_per_atom": 0.41, "mean_states_per_eV_per_atom_in_ranges_from_the_fermi_level": {"−1.5 to 0 eV": 0.5, "−0.3 to 0 eV": 0.45, "0 to 0.3 eV": 0.43, "0 to 1.5 eV": 0.35}, "shares_at_the_fermi_level_percent": {"Sn 5p": 46, "Ba 5d": 21, "Au 5d": 10, "Sn 5s": 8, "the rest": 16}, "states_at_the_fermi_level_per_eV_per_atom_of_its_element": {"Ba 5d": 0.43, "Au 5d": 0.1, "Sn 5s": 0.08, "Sn 5p": 0.47}}, "structure": {"cell": {"a": 4.75, "c": 11.743}, "sites": [["Ba", "2a", 0, 0, 0], ["Au", "4e", 0, 0, 0.381], ["Sn", "4d", 0, 0.5, 0.25]], "relaxed_in": "r²SCAN", "starting_structure": "a calculated one from the Open Quantum Materials Database"}, "ground_state": {"method": "r²SCAN", "program": "our DFT code", "energy_above_hull_meV_per_atom": 46, "magnetic_order": "none"}, "notes_on_the_results": {"notes": ["Within 1.5 eV of the Fermi level the density of states, per eV and atom and averaged over about 0.1 eV, is highest (0.61) at −0.85 eV. Within 1.5 eV of the Fermi level it is lowest (0.25) at +0.75 eV.", "The remaining notes are on the crystal's structure and ground state.", "The crystal lies 46 meV per atom above another structure of this formula, a measured one (COD 4338536) in space group P4/nmm."]}, "run_times": {"this_property": ["Our DFT code, r²SCAN single point with density of states, 2 runs (5 atoms, 8×8×8 k-mesh, 15×15×15 k-mesh for the density of states): 55 to 84 s each on 4 vCPUs (Intel Xeon).", "Of these, the runs added for the analysis of the shells (methods run: r²SCAN) used 3.7 vCPU-minutes.", "Of these, the runs added for the analysis of the Fermi level (methods run: r²SCAN) used 5.6 vCPU-minutes.", "A calculation may also rest on runs that weren't added for it."]}}